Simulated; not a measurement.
{"formula": "Ag2HgSiTe4", "space_group": "I-42m", "property": "Pockels effect", "method": {"name": "r²SCAN perturbation theory for χ⁽²⁾, the Raman tensors and the Born charges, and r²SCAN+rVV10 finite displacements for the vibrations at Γ, in a clamped cell at 0 K and at low optical frequency", "program": "The DFT code, with our own scripts for combining those by Veithen, Gonze and Ghosez's formula", "known_error": "The error of these figures isn't known, since our tests against measurement counted no such run."}, "notes": ["A direction in square brackets is a lattice vector's.", "The remaining notes are on the crystal's structure and ground state.", "r²SCAN+rVV10 puts Cu's and Ag's filled d levels too high, so such a compound's gap is typically 0.6 to 1.1 eV too narrow, and can close.", "With spin–orbit coupling a gap in r²SCAN+rVV10 is usually too narrow, so it needn't be nearer the real one than the gap without."], "caution": "Some of these results are doubtful; see the notes after them.", "values": {"largest_r_pm_per_V": null, "largest_n3r_pm_per_V": null, "largest_n3r_over_the_permittivity_along_the_field_pm_per_V": null}, "structure": {"cell": {"a": 6.278, "c": 12.58}, "sites": [["Ag", "4d", 0, 0.5, 0.25], ["Hg", "2a", 0, 0, 0], ["Si", "2b", 0, 0, 0.5], ["Te", "8i", 0.2271, 0.2271, 0.378]], "relaxed_in": "r²SCAN+rVV10", "starting_structure": "a calculated one, made by putting other elements into a structure from the Materials Project or the Crystallography Open Database and relaxing it with the learned potential PET-OMat"}, "ground_state": {"method": "r²SCAN+rVV10", "program": "dft", "energy_above_hull_meV_per_atom": 15, "magnetic_order": "none"}, "notes_on_the_results": {"notes": ["This run failed a check, so its figures are only in these notes, as calculated, and aren't given as values. In r²SCAN+rVV10 the gap is only 0.23 eV, under our limit of 0.3 eV, below which a response of third order may be far off. In r²SCAN+rVV10 the least direct gap is only 0.23 eV, under our limit of 0.7 eV, below which a response of third order depends strongly on the gap, and may not be converged. In r²SCAN+rVV10 the least direct gap is only 0.23 eV, under our limit of 0.3 eV, below which the response to a field may not be converged.", "The electrons' response keeps r²SCAN's own gap, which is about 0.2 eV on its k-mesh, though a mesh can miss the band edges. The cell is clamped, as above its acoustic resonances, so the part that a piezoelectric strain adds is left out.", "r in pm/V, with its electrons' and its ions' parts in brackets, and x, y and z along a, b and c: r₆₃ = +14.0 (+10.4, +3.59), r₄₁ = +11.3 (+11.5, −0.25), and symmetry gives the rest.", "The largest coefficient for any polarisation of the light and direction of the field is 14.4 pm/V, for light polarised at θ = 64° from z and φ = 45° from x, and a field at θ = 38° from z and φ = 45° from x. The clamped permittivity along that field is 15.8.", "Of that coefficient, taken as positive, the electrons give +12.2 pm/V and the ions +2.20. The ions' largest parts come from the vibrations at 41 cm⁻¹ (+2.26 pm/V, with its kinetic energy 62% on Hg and 27% on Te) and 17 cm⁻¹ (−0.61 pm/V, with 40% on Hg, 32% on Te and 28% on Ag).", "The electrons' refractive index n at low frequency is 3.563 for light polarised across c and 3.388 along it. A field E changes the refractive index n by −n³rE/2.", "The product n³r reaches 636 pm/V, for light polarised at θ = 73° from z and φ = 45° from x, and a field at θ = 26° from z and φ = 45° from x. There n is 3.548 and r is 14.2 pm/V, of which the electrons give +11.3 pm/V and the ions +2.90. The ions' largest part comes from the vibration at 41 cm⁻¹ (+2.89 pm/V, with its kinetic energy 62% on Hg and 27% on Te).", "The ratio of n³r to the clamped permittivity along the field reaches 46.4 pm/V, for light polarised along [110] and a field along c. There n is 3.563, the clamped permittivity is 13.6, and r is 14.0 pm/V, of which the electrons give +10.4 pm/V and the ions +3.59. The ions' largest parts come from the vibrations at 41 cm⁻¹ (+3.50 pm/V, with its kinetic energy 62% on Hg and 27% on Te) and 114 cm⁻¹ (+0.49 pm/V, with 71% on Ag and 26% on Te).", "Spin–orbit coupling, which this response leaves out, closes the crystal's calculated gap, and if it closes the real one these values don't hold."]}, "run_times": {"this_property": ["r²SCAN DFPT Raman tensors and χ⁽²⁾ with their ground state (8 atoms, 4×4×4 k-mesh, 7×7×7 k-mesh for the density and further k-points of its own for the field's response): 26 min on 16 vCPUs (AMD EPYC).", "r²SCAN+rVV10 finite-difference Γ-point phonons with their ground state, 2 runs (8 atoms): 52 s (147 k-points) and 3.1 min (600 k-points) on 16 vCPUs (AMD EPYC).", "r²SCAN DFPT permittivity and Born charges with their ground state (8 atoms, 147 k-points, 10×10×10 k-mesh for the density and further k-points of its own for the field's response): 61 s on 16 vCPUs (AMD EPYC).", "Together these used 8.2 vCPU-hours."]}}